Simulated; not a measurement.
{"formula": "Cs2LiCmI6", "space_group": "Fm-3m", "property": "relaxed structure and formation energy", "method": {"name": "r²SCAN+rVV10", "program": "dft", "known_error": "On compounds of Pa to Cm in our tests, with or without rVV10, it missed over 50 measured formation enthalpies by 0.07 to 0.08 eV per atom and 147 volumes by 2.2% on average."}, "notes": ["DFT took every step of the relaxation. No distortion of lower symmetry was looked for, except any that an order of spins or orbitals brings, so the crystal may be unstable against one.", "The values with spin–orbit coupling rest on a further run, with no atom moved and the spins started along c. All the others leave it out. With Pa to Cm we haven't tested the coupling's effect on the formation energy against measurement, and it can differ much between functionals and between programs.", "The hull is built from a list of measured and predicted phases of these elements, in the same method. Most of those were relaxed by a learned potential and then loosely by DFT, which in a few left the potential's cell as it was.", "In our tests the cohesive energies of Th to Cm missed by up to 1 eV per atom.", "The density takes Cm's mass number as 247.", "Our list of phases has no other structure of this formula, so none was compared.", "Nearly all the compounds of Cm from which the hull is built are copies of like elements' compounds, so a missing competing phase is likelier than usual.", "Curium has no stable isotope, so this crystal is radioactive.", "The gap of a halide in r²SCAN+rVV10 is typically 25 to 35% too narrow, by our tests.", "With spin–orbit coupling a gap in r²SCAN+rVV10 is usually too narrow, so it needn't be nearer the real one than the gap without.", "r²SCAN+rVV10 can choose the wrong magnetic order, or give one to a crystal that really has none."], "caution": "Some of these results are doubtful; see the notes after them.", "structure": {"cell": {"a": 11.948}, "sites": [["Cs", "8c", 0.25, 0.25, 0.25], ["Li", "4a", 0, 0, 0], ["Cm", "4b", 0.5, 0.5, 0.5], ["I", "24e", 0.2452, 0, 0]], "relaxed_in": "r²SCAN+rVV10", "before_relaxation": {"source": "a guess, made by putting other elements into another crystal's structure, with its cell estimated from like compounds, by learned potentials and a fit to DFT's volumes", "space_group": "Fm-3m", "cell": {"a": 12.12}, "sites": [["Cs", "8c", 0.25, 0.25, 0.25], ["Li", "4a", 0, 0, 0], ["Cm", "4b", 0.5, 0.5, 0.5], ["I", "24e", 0.2487, 0, 0]]}}, "values": {"formation_energy_eV_per_atom": -1.632, "energy_above_hull_meV_per_atom": 3, "cohesive_energy_eV_per_atom": 3.24, "band_gap_eV": 2.78, "gap_is_direct": true, "least_direct_gap_eV": 2.78, "density_g_per_cm3": 4.99, "volume_Å3_per_atom": 42.64, "magnetic_order": "ferromagnetic", "kind_of_order_is_decided_in_this_method": false, "net_moment_μB_per_formula_unit": 7.0, "formation_energy_with_spin_orbit_eV_per_atom": -1.61, "band_gap_with_spin_orbit_eV": 2.38, "dimensions_of_bonding": 3, "is_polar": false, "nearest_neighbours_Å": {"Li–I": 2.93, "Cm–I": 3.04, "Cs–I": 4.22}, "neighbours": {"Cs": "12 I at 4.22 Å [CsI₁₂ cuboctahedron]", "Li": "6 I at 2.93 Å [LiI₆ octahedron]", "Cm": "6 I at 3.04 Å [CmI₆ octahedron]", "I": "1 Li at 2.93 Å, 1 Cm at 3.04 Å and 4 Cs at 4.22 Å"}, "lowest_mixture_of_other_formulas": [{"formula": "Cs3CmI6", "space_group": "P4_2/m", "share_of_atoms": 0.667, "formation_energy_eV_per_atom": -1.736, "structure_is_by_analogy": true}, {"formula": "LiI", "space_group": "Fm-3m", "share_of_atoms": 0.2, "formation_energy_eV_per_atom": -1.365, "structure_is_from": "the Materials Project"}, {"formula": "CmI3", "space_group": "Cmcm", "share_of_atoms": 0.133, "formation_energy_eV_per_atom": -1.534, "structure_is_by_analogy": true}], "energy_above_that_mixture_meV_per_atom": 3}, "notes_on_the_results": {"notes": ["Another state ties with parallel spins, which are shown by convention.", "Through its 6 I, Li shares corners with 6 Cm. Through its 6 I, Cm shares corners with 6 Li. That count leaves out Cs.", "The formation energy is relative to bcc Cs, bcc Li, antiferromagnetic distorted double hcp Cm and solid I₂.", "The relaxed crystal is itself among the listed phases, one built by analogy with a form of Cs₂LiYI₆.", "The magnetic order is undecided, since the lowest states are too close to rank with confidence. The spins lie 8.4 Å or more apart and hardly couple, so they would be paramagnetic at all but the lowest temperatures.", "The band gap is direct, at Γ. Both edges of the gap belong to the minority spin."]}, "run_times": {"relaxation_and_ground_state": ["r²SCAN+rVV10 single point, 5 runs (spin-polarised): from 18 s (10 atoms, 3×3×3 k-mesh, light settings) to 42 s (20 atoms, 16 k-points, light settings) on 4 vCPUs (AMD EPYC), summing to 2.5 min.", "r²SCAN+rVV10 relaxation (10 atoms, 3×3×3 k-mesh, spin-polarised, 5 steps): 81 s on 4 vCPUs (AMD EPYC).", "r²SCAN+rVV10 relaxation, 3 runs (spin-polarised, 2 steps): from 33 s (10 atoms, 128 k-points) to 2.7 min (20 atoms, 64 k-points) on 16 vCPUs (Intel Xeon), summing to 4.0 min.", "r²SCAN+rVV10 single point with band energies (10 atoms, 128 k-points, bands at 22 k-points, spin-polarised): 16 s on 16 vCPUs (AMD EPYC).", "r²SCAN+rVV10 single point with band energies, 2 runs (10 atoms, spin-polarised): 57 s (128 k-points, bands at 2 k-points) and 79 s (16 k-points, bands at 8 k-points) on 4 vCPUs (Intel Xeon).", "r²SCAN+rVV10+SOC single point with band energies, 2 runs (10 atoms, 16 k-points): 94 s (bands at 8 k-points) and 7.1 min (with a search for the band edges over many further k-points) on 16 vCPUs (Intel Xeon).", "Together these used 3.9 vCPU-hours."]}}